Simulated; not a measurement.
{"material": "amorphous SiO₂/largely crystalline HfO₂ with an oxide layer of 75% In and 25% Ho", "family": "dipole layers between amorphous silica and largely crystalline hafnia", "design": {"dopant": "Ho", "codopant": "In", "share": 75}, "added_cations_1e14_per_cm2": {"Ho": 1.81, "In": 5.44}, "method": "Learned potentials made this structure. NEP89 quenched the two films, and PET-MAD relaxed them, and then, with every mass set to 25 u, melted the middle of the stack at 5000 K, held it at 3200 K for 4.5 ps, cooled it to 1400 K in 9 ps and then to 100 K, and relaxed it. r²SCAN in our DFT code at 500 eV (PAW, Γ point, dipole correction) then relaxed it for up to 12 steps, towards 0.12 eV/Å. Atoms tagged 0 stayed where the potentials put them, and those tagged 2 moved as one body. The undoped stacks' and crystalline oxides' values were calculated beforehand in our DFT code, with the same PAW files. A threshold shift is the vacuum step of a blank, which is the same stack with a layer of HfO₂, less this stack's. The learned potential is poor for open 4f shells, so it melted Y in place of Ho, and only the DFT relaxation tells the two apart. There Ho is trivalent, with its 4f electrons held in the core, so their levels are left out of the gap.", "check_against_measurements": "This method missed its check: for six elements, differences between mean shifts were 0.32 V off, where 0.25 was allowed and predicting no change gives 0.44. That supports a large change's direction, and not its size. The other quantities are unchecked. No measured shift was compared for Ho. No measured shift was compared for In.", "limits": "There is no silicon channel, gate metal or fixed charge, and the layer was put at the interface by hand. The potentials have no explicit long-range electrostatics. PET-MAD's energies favour large dipoles more than r²SCAN's do, so it probably exaggerates differences between layers. The slab's free faces can set its gap. The melt's height is fixed by an assumed volume for each oxide, which the added thickness mostly repeats.", "note": "This is one small glass. Its step scatters from glass to glass by 0.6 to 1.2 V, depending on the layer, so only the mean of many is a prediction. A state's shares are as our DFT code divides it among the atoms, and another division would give other shares.", "caution": "Some of these results are doubtful; see the notes after them.", "zero_of_the_shifts": "The blank only adds HfO₂ to HfO₂, which should shift nothing, yet its vacuum step lies 0.26 ± 0.05 V from that of the stack with no layer, for an unknown cause. So the zero of these shifts is unsure by about that much, and those from the blank were mostly more negative than the measured ones. This layer's mean shift is negative from the blank and positive from the stack with no layer, so the calculation doesn't show which way it moves a threshold.", "threshold_shift_of_all_cells_V": {"mean": -0.193, "standard_error": 0.067, "cells": 126, "mean_from_the_stack_with_no_layer": 0.059}, "r2SCAN": {"vacuum_step_hafnia_less_silica_eV": -1.25, "slab_gap_eV": 3.155, "highest_filled_state_shares": {"O": 0.95, "Si": 0.0, "Hf": 0.05, "In": 0.0, "Ho": 0.0}, "lowest_empty_state_shares": {"O": 0.57, "Si": 0.02, "Hf": 0.09, "In": 0.3, "Ho": 0.02}, "threshold_shift_V": -0.39, "largest_force_left_eV_per_angstrom": 0.072, "dopants": {"Ho": {"effective_coordination_number": 4.78, "oxygen_bond_angstrom": 2.252, "share_of_its_oxygens_on_Si": 0.18, "share_of_its_oxygens_on_Hf": 0.64}, "In": {"effective_coordination_number": 4.51, "oxygen_bond_angstrom": 2.119, "share_of_its_oxygens_on_Si": 0.32, "share_of_its_oxygens_on_Hf": 0.59}}, "Si_O_Si_bridges": 43, "oxygens_on_one_Si": 10, "O_O_bonds": 0}, "HSE06_on_that_structure": {"vacuum_step_hafnia_less_silica_eV": -1.398, "slab_gap_eV": 4.278}, "structure_from_the_learned_potentials": {"cell_angstrom": [10.5, 10.5, 29.0], "elements": "O O Si O Si O Si O O O O Si O Si O O Si O O O O O O Si O O O O Si O O O Si Si Si O O Si O O Si O Si O O Si Si O O Si O Si Si O Si Si O O O O O O O O O O O Si O O Si Si O O Hf Hf O O O Hf Hf O O O O Hf Hf O Hf O Hf Hf O O O O O O O Hf Hf O O O O O O O O O Hf Hf O O O Hf Hf O O Hf O Hf O O O O Hf O Hf Hf O Hf Hf O O O O O Hf O Hf O O O In In O O In O In O O O Ho O O Ho In O In O O O", "tags": "00001100111011010101000000110000100001011011001110101111010001100100101011122122111212212221211121221111211112211212122221222111222112221212122111111111111111111111", "positions_angstrom": [[2.664, 7.051, 7.401], [5.564, 3.476, 7.873], [6.219, 0.589, 6.903], [2.446, 10.055, 8.813], [3.955, 3.776, 11.843], [8.198, 10.429, 10.154], [6.163, 3.412, 6.372], [1.375, 8.033, 5.368], [6.186, 10.23, 12.67], [6.646, 6.668, 9.982], [0.114, 6.576, 12.114], [8.824, 4.387, 7.19], [5.187, 7.648, 12.127], [4.103, 2.224, 14.267], [7.292, 1.156, 8.015], [0.746, 5.306, 10.005], [5.41, 6.345, 5.879], [4.059, 7.099, 9.755], [6.736, 7.254, 5.569], [9.599, 1.138, 12.052], [0.376, 8.959, 7.62], [8.032, 5.595, 7.87], [9.531, 3.603, 8.431], [0.558, 3.048, 8.453], [3.46, 4.846, 8.451], [6.916, 9.828, 6.168], [4.961, 4.749, 12.592], [9.209, 9.091, 12.203], [0.179, 8.973, 6.022], [4.008, 6.889, 5.185], [3.392, 2.081, 8.473], [5.607, 4.732, 5.555], [1.027, 4.055, 10.982], [7.649, 8.38, 6.36], [3.836, 6.4, 8.328], [9.908, 4.815, 6.05], [5.872, 1.86, 5.906], [9.466, 10.268, 11.134], [5.21, 6.528, 7.477], [1.173, 7.871, 9.919], [8.937, 2.596, 11.775], [7.77, 8.082, 7.971], [5.406, 7.59, 10.534], [9.206, 6.951, 9.851], [9.162, 8.438, 5.723], [3.307, 0.58, 7.85], [7.879, 6.807, 8.941], [1.668, 9.072, 16.349], [10.114, 3.783, 11.866], [0.934, 4.253, 5.944], [2.359, 4.278, 11.826], [4.21, 3.451, 8.737], [7.398, 1.237, 9.636], [3.903, 10.303, 11.517], [1.058, 9.269, 9.075], [5.46, 10.353, 11.152], [0.987, 2.714, 5.323], [4.456, 3.504, 10.332], [1.383, 4.032, 7.474], [1.86, 5.415, 5.311], [4.829, 0.07, 7.599], [1.09, 2.807, 9.955], [8.163, 2.516, 10.348], [2.594, 0.757, 6.395], [7.766, 3.491, 6.391], [5.732, 2.423, 14.525], [0.278, 0.039, 5.515], [2.464, 6.873, 5.781], [5.798, 9.122, 10.143], [0.528, 1.597, 7.704], [0.167, 6.736, 10.478], [1.073, 1.298, 6.174], [7.469, 1.946, 18.921], [7.549, 9.593, 14.914], [5.644, 5.195, 19.672], [2.496, 8.716, 23.395], [1.026, 8.719, 22.001], [10.288, 1.705, 17.793], [8.997, 8.728, 21.794], [2.498, 1.714, 23.394], [5.879, 8.805, 18.982], [2.432, 0.48, 18.831], [8.274, 1.434, 15.924], [1.351, 10.468, 23.815], [1.125, 8.687, 18.908], [2.497, 5.212, 23.392], [10.414, 3.466, 22.279], [10.072, 3.46, 20.125], [7.751, 5.218, 23.379], [3.795, 6.965, 23.764], [5.16, 6.967, 22.289], [9.281, 1.725, 19.612], [3.794, 10.466, 23.77], [5.917, 0.101, 17.623], [3.864, 8.498, 18.4], [2.638, 6.144, 16.569], [8.997, 1.717, 21.797], [6.632, 8.126, 17.179], [1.029, 5.215, 21.996], [5.158, 10.467, 22.291], [9.42, 5.277, 19.419], [7.484, 5.07, 19.05], [4.754, 3.045, 17.581], [4.631, 8.448, 14.739], [3.743, 8.721, 21.808], [7.895, 4.426, 16.064], [5.506, 7.144, 20.192], [5.067, 5.772, 17.934], [3.848, 2.376, 12.668], [6.272, 8.718, 21.995], [5.161, 3.466, 22.288], [3.688, 9.666, 13.371], [5.223, 3.331, 20.194], [6.275, 1.715, 22.002], [9.078, 7.002, 18.109], [10.416, 6.967, 22.277], [2.876, 9.392, 19.828], [9.048, 6.97, 23.747], [6.604, 10.465, 23.813], [7.75, 8.718, 23.38], [9.0, 5.219, 21.794], [4.089, 4.653, 16.456], [1.35, 3.467, 23.815], [9.046, 10.47, 23.757], [3.747, 1.714, 21.808], [4.886, 10.375, 20.045], [7.712, 10.126, 16.805], [10.236, 0.006, 20.092], [7.752, 1.716, 23.384], [10.412, 10.47, 22.282], [3.795, 3.462, 23.764], [0.926, 10.37, 17.662], [5.486, 1.741, 18.826], [6.275, 5.218, 21.994], [6.605, 3.47, 23.81], [1.353, 6.964, 23.81], [10.292, 6.885, 20.238], [9.045, 3.468, 23.75], [9.494, 8.617, 19.478], [3.746, 5.213, 21.808], [9.427, 3.221, 16.406], [1.028, 1.718, 21.999], [6.606, 6.969, 23.808], [9.55, 9.54, 17.495], [0.144, 8.27, 13.379], [7.253, 1.05, 14.033], [3.683, 0.708, 14.607], [0.22, 10.175, 10.129], [7.119, 6.1, 16.962], [10.261, 4.722, 17.664], [6.477, 4.389, 13.932], [5.945, 1.18, 10.357], [7.696, 9.457, 19.355], [10.235, 6.953, 14.896], [6.56, 7.928, 13.724], [7.938, 2.876, 13.029], [1.906, 9.096, 13.37], [0.497, 6.887, 16.87], [9.686, 5.273, 13.662], [7.759, 6.025, 13.558], [3.533, 8.047, 16.383], [5.521, 5.587, 15.423], [10.352, 3.737, 14.828], [3.371, 3.389, 15.107]]}, "structure_after_r2SCAN": {"cell_angstrom": [10.5, 10.5, 29.0], "elements": "O O Si O Si O Si O O O O Si O Si O O Si O O O O O O Si O O O O Si O O O Si Si Si O O Si O O Si O Si O O Si Si O O Si O Si Si O Si Si O O O O O O O O O O O Si O O Si Si O O Hf Hf O O O Hf Hf O O O O Hf Hf O Hf O Hf Hf O O O O O O O Hf Hf O O O O O O O O O Hf Hf O O O Hf Hf O O Hf O Hf O O O O Hf O Hf Hf O Hf Hf O O O O O Hf O Hf O O O In In O O In O In O O O Ho O O Ho In O In O O O", "tags": "00001100111011010101000000110000100001011011001110101111010001100100101011122122111212212221211121221111211112211212122221222111222112221212122111111111111111111111", "positions_angstrom": [[2.664, 7.051, 7.401], [5.564, 3.476, 7.873], [6.219, 0.589, 6.903], [2.446, 10.055, 8.813], [3.966, 3.735, 11.839], [8.215, 10.439, 10.156], [6.163, 3.412, 6.372], [1.375, 8.033, 5.368], [6.337, 10.194, 12.554], [6.678, 6.687, 9.995], [0.111, 6.569, 12.074], [8.824, 4.387, 7.19], [5.206, 7.741, 12.08], [4.168, 2.016, 14.183], [7.292, 1.156, 8.015], [0.816, 5.304, 9.987], [5.41, 6.345, 5.879], [4.073, 7.112, 9.745], [6.736, 7.254, 5.569], [9.661, 1.144, 12.019], [0.376, 8.959, 7.62], [8.032, 5.595, 7.87], [9.531, 3.603, 8.431], [0.558, 3.048, 8.453], [3.46, 4.846, 8.451], [6.916, 9.828, 6.168], [4.961, 4.729, 12.574], [9.239, 9.09, 12.195], [0.179, 8.973, 6.022], [4.008, 6.889, 5.185], [3.392, 2.081, 8.473], [5.607, 4.732, 5.555], [1.059, 4.049, 10.969], [7.649, 8.38, 6.36], [3.836, 6.4, 8.328], [9.908, 4.815, 6.05], [5.872, 1.86, 5.906], [9.49, 10.271, 11.121], [5.21, 6.528, 7.477], [1.198, 7.866, 9.9], [8.987, 2.597, 11.737], [7.77, 8.082, 7.971], [5.427, 7.63, 10.48], [9.243, 6.934, 9.814], [9.162, 8.438, 5.723], [3.307, 0.58, 7.85], [7.901, 6.807, 8.934], [2.01, 8.928, 16.183], [10.129, 3.798, 11.814], [0.934, 4.253, 5.944], [2.374, 4.236, 11.841], [4.21, 3.451, 8.737], [7.426, 1.249, 9.623], [3.977, 10.273, 11.493], [1.069, 9.261, 9.064], [5.519, 10.362, 11.092], [0.987, 2.714, 5.323], [4.465, 3.507, 10.322], [1.383, 4.032, 7.474], [1.86, 5.415, 5.311], [4.829, 0.07, 7.599], [1.105, 2.801, 9.944], [8.207, 2.517, 10.316], [2.594, 0.757, 6.395], [7.766, 3.491, 6.391], [5.789, 2.292, 14.436], [0.278, 0.039, 5.515], [2.464, 6.873, 5.781], [5.828, 9.143, 10.049], [0.528, 1.597, 7.704], [0.201, 6.72, 10.45], [1.073, 1.298, 6.174], [7.827, 1.856, 18.687], [7.781, 9.516, 14.804], [5.894, 5.109, 19.516], [2.874, 8.64, 23.194], [1.403, 8.643, 21.8], [10.606, 1.612, 17.568], [9.374, 8.651, 21.593], [2.876, 1.638, 23.193], [6.217, 8.712, 18.81], [2.785, 0.383, 18.634], [8.506, 1.34, 15.779], [1.728, 10.391, 23.614], [1.459, 8.617, 18.726], [2.875, 5.136, 23.191], [10.792, 3.389, 22.078], [10.4, 3.406, 19.922], [8.128, 5.141, 23.178], [4.173, 6.889, 23.564], [5.538, 6.89, 22.088], [9.64, 1.663, 19.406], [4.172, 10.389, 23.569], [6.235, -0.025, 17.453], [4.19, 8.386, 18.268], [2.763, 6.002, 16.47], [9.375, 1.64, 21.596], [6.869, 7.93, 17.034], [1.406, 5.139, 21.795], [5.536, 10.39, 22.091], [9.683, 5.228, 19.22], [7.724, 5.031, 18.805], [4.929, 2.836, 17.462], [4.958, 8.275, 14.65], [4.12, 8.644, 21.608], [8.068, 4.31, 15.829], [5.871, 7.066, 20.008], [5.12, 5.584, 17.848], [3.895, 2.313, 12.61], [6.65, 8.641, 21.795], [5.539, 3.389, 22.088], [3.869, 9.358, 13.242], [5.616, 3.222, 20.014], [6.652, 1.638, 21.801], [9.398, 6.965, 18.007], [10.793, 6.89, 22.077], [3.191, 9.307, 19.654], [9.425, 6.893, 23.546], [6.982, 10.388, 23.613], [8.127, 8.642, 23.18], [9.378, 5.142, 21.593], [4.13, 4.411, 16.403], [1.728, 3.39, 23.615], [9.423, 10.393, 23.556], [4.124, 1.637, 21.607], [5.246, 10.3, 19.871], [8.06, 10.039, 16.694], [10.591, -0.049, 19.892], [8.13, 1.639, 23.184], [10.79, 10.393, 22.081], [4.172, 3.386, 23.564], [1.29, 10.299, 17.441], [5.812, 1.613, 18.67], [6.652, 5.141, 21.794], [6.983, 3.394, 23.609], [1.73, 6.888, 23.609], [10.672, 6.782, 20.051], [9.423, 3.392, 23.549], [9.869, 8.536, 19.303], [4.124, 5.136, 21.608], [9.634, 3.14, 16.234], [1.406, 1.641, 21.799], [6.984, 6.892, 23.608], [9.949, 9.411, 17.256], [0.222, 8.259, 13.329], [7.346, 0.987, 13.982], [3.823, 0.465, 14.434], [0.236, 10.166, 10.12], [7.205, 5.914, 16.757], [10.435, 4.634, 17.454], [6.524, 4.297, 13.827], [5.968, 1.211, 10.324], [8.069, 9.392, 19.042], [10.291, 6.942, 14.841], [6.839, 7.989, 13.519], [7.98, 2.85, 12.979], [2.109, 8.722, 13.24], [0.735, 6.928, 16.73], [9.722, 5.264, 13.649], [7.787, 5.993, 13.497], [3.852, 7.804, 16.277], [5.558, 5.306, 15.395], [10.517, 3.664, 14.641], [3.395, 3.096, 15.104]]}, "notes_on_the_results": {"known_limit": "Where our DFT code holds a lanthanide's 4f shell in the core, it uses pslibrary's PAW files with an added f projector. That projector was set by agreement with VASP, so a repeat in VASP isn't wholly independent. "}, "run_times": ["melt and quench of 2 cells with the learned potential PET-MAD, 64 runs (164 atoms): 1,989 to 6,169 s each on 4 vCPUs (AMD EPYC, Intel Xeon).", "r²SCAN relaxation in our DFT code, 128 runs (164 atoms): 141 to 1,187 s each on 16 vCPUs (AMD EPYC, Intel Xeon).", "HSE06 single point in our DFT code, 4 runs (164 atoms): 423 to 1,317 s each on 16 vCPUs (AMD EPYC, Intel Xeon)."]}